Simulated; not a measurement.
{"material": "Ga(010) on TaN(10−10) (tungsten carbide structure)", "family": "metal films on conducting carbides and nitrides", "design": {"metal": "Ga(010)", "substrate": "theta-TaN(10-10)"}, "interface": "Ga(010) on TaN(10−10) (tungsten carbide structure)", "metal_structure": "α-gallium", "model": "A clean film on a clean face, at 0 K. It is strained to a common cell with at least six of its atoms to a layer, and never to a smaller one or a multiple of that, even where the two lattices match, so it usually meets the face at many different sites. The work of adhesion is the work to part them, or twice the metal's surface energy if that is less. The contact angle follows from it by the Young–Dupré equation.", "method": "r²SCAN+rVV10 with PAW at 450 eV, in the DFT code. The learned potential PET-MAD searched for the face's reconstruction and the film's placing, and DFT relaxed the lowest that it found, with the ceramic's lower half held and the film's outer layers rigid. There is no dipole correction. Each material's crystal and surface energy, and an insulator's band edges, were calculated once beforehand, and aren't among this design's timed runs.", "check_against_measurements": {"summary": "The work of adhesion was compared with published wetting, mostly read at second hand (Samsonov 1980, Xiao 1996, Nicholas 1998, Frage 2002, and others). Nearly all is of liquid drops, whose works were divided by 0.78, the median ratio of the liquids' measured tensions to the calculated surface energies. Only six pairs on these crystals were scored, too few for a verdict. Changes between Ag, Cu, Co and Ni on TiN were 0.89 J/m² off, against 1.68 for predicting none. The one change of substrate was 2.7 J/m² off, against a single doubtful angle for Co on ZrN, so the least change is supported only for a change of metal. On TiN and TiC, Ag, Cu, Co and Sn came out 0.5 to 1.2 J/m² too high. Pairs that reacted in the laboratory or were disputed were left out, though some are allowed here, such as Co on TiC. The angle was not scored, and the height is unchecked. Those six are all on the rock salt structure. Two that were found later, Cu on Mo₂C and Ag on Ti₂SnC, were missed by 0.1 and 0.2 J/m². The second was calculated to wet fully, so its value is just twice silver's surface energy. The other structures are unchecked, as are films of Sb, Bi and compounds.", "properties": {"work of adhesion": {"bar": "missed, with an error in a change of 1.30 J/m² where at most 0.45 was allowed, on 4 independent changes where 8 were needed", "least_change_taken_as_resolved": "1.5 J/m²"}}}, "known_limit": "The work to part is the strained film's, while the metal's surface energy is the unstrained one. The contact angle, the cap on the work of adhesion and any interface energy therefore mix the two, and may be biased where the strain changes the film's area by over 5%, as it does in this cell. The size of that bias wasn't calculated.", "caution": "Some of these results are doubtful; see the notes after them.", "work_of_adhesion_J_per_m2": 1.25, "work_to_part_J_per_m2": 1.25, "work_to_part_before_sides_relax_J_per_m2": 1.64, "work_to_part_by_PET_MAD_J_per_m2": 0.84, "given_back_as_sides_relax_J_per_m2": {"film": 0.22, "ceramic": 0.17}, "contact_angle_degrees": 93, "metal_surface_energy_J_per_m2": 1.32, "ceramic_surface_energy_mean_of_both_faces_J_per_m2": 2.44, "first_layer_above_highest_ceramic_atom_angstrom": 1.96, "first_layer_to_nearest_ceramic_atom": {"Ga–Ta": {"least_angstrom": 2.82, "mean_angstrom": 2.97, "film_atoms": 8, "film_atoms_near_the_least": 7, "near_means_within_angstrom": 0.35}, "Ga–N": {"least_angstrom": 2.02, "mean_angstrom": 2.28, "film_atoms": 8, "film_atoms_near_the_least": 5, "near_means_within_angstrom": 0.35}}, "in_the_top_angstrom_of_a_cell_of_the_bare_face": "1 N and 1 Ta", "area_angstrom2": 75.9, "film_principal_strains": [-0.0214, -0.0315], "angle_as_laid_between_film_shortest_in_plane_bond_and_face_shortest_repeat_degrees": 33.9, "k_mesh": [3, 3, 1], "crystals": ["TaN is indexed in P-6m2, with a = 2.930 Å, c = 2.880 Å, as DFT relaxed it. It started from the Crystallography Open Database's entry 1538016, which PET-MAD relaxed first.", "Ga is indexed in Cmce, with a = 4.461 Å, b = 7.564 Å, c = 4.491 Å, as DFT relaxed it."], "structure_relaxed_by_PET_MAD": {"cell_angstrom": [[0.0, 8.64, 0.0], [-8.789, 0.0, 0.0], [0.0, 0.0, 30.785]], "elements": ["Ta", "Ta", "Ta", "Ta", "Ta", "Ta", "Ta", "Ta", "Ta", "N", "N", "N", "N", "N", "N", "N", "N", "N", "Ta", "Ta", "Ta", "Ta", "Ta", "Ta", "Ta", "Ta", "Ta", "N", "N", "N", "N", "N", "N", "N", "N", "N", "Ta", "Ta", "Ta", "Ta", "Ta", "Ta", "Ta", "Ta", "Ta", "N", "N", "N", "N", "N", "N", "N", "N", "N", "Ta", "Ta", "Ta", "Ta", "Ta", "Ta", "Ta", "Ta", "Ta", "N", "N", "N", "N", "N", "N", "N", "N", "N", "Ga", "Ga", "Ga", "Ga", "Ga", "Ga", "Ga", "Ga", "Ga", "Ga", "Ga", "Ga", "Ga", "Ga", "Ga", "Ga", "Ga", "Ga", "Ga", "Ga", "Ga", "Ga", "Ga", "Ga", "Ga", "Ga", "Ga", "Ga", "Ga", "Ga", "Ga", "Ga", "Ga", "Ga", "Ga", "Ga", "Ga", "Ga", "Ga", "Ga", "Ga", "Ga", "Ga", "Ga", "Ga", "Ga", "Ga", "Ga"], "positions_angstrom": [[-1.488, 7.183, 5.958], [-4.418, 7.183, 5.958], [-7.348, 7.183, 5.958], [-1.488, 1.423, 5.958], [-4.418, 1.423, 5.958], [-7.348, 1.423, 5.958], [-1.488, 4.303, 5.958], [-4.418, 4.303, 5.958], [-7.348, 4.303, 5.958], [-0.025, 8.622, 5.5], [-2.955, 8.622, 5.5], [-5.885, 8.622, 5.5], [-0.025, 2.862, 5.5], [-2.955, 2.862, 5.5], [-5.885, 2.862, 5.5], [-0.025, 5.742, 5.5], [-2.955, 5.742, 5.5], [-5.885, 5.742, 5.5], [-8.789, 8.639, 8.303], [-2.93, 8.639, 8.303], [-5.859, 8.639, 8.303], [-8.789, 2.879, 8.303], [-2.93, 2.879, 8.303], [-5.859, 2.879, 8.303], [-8.789, 5.759, 8.303], [-2.93, 5.759, 8.303], [-5.859, 5.759, 8.303], [-1.465, 1.44, 9.175], [-4.395, 1.44, 9.175], [-7.324, 1.44, 9.175], [-1.465, 4.32, 9.175], [-4.395, 4.32, 9.175], [-7.324, 4.32, 9.175], [-1.465, 7.2, 9.175], [-4.395, 7.2, 9.175], [-7.324, 7.2, 9.175], [-1.462, 0.002, 10.854], [-4.395, -0.001, 10.859], [-7.319, -0.001, 10.862], [-1.462, 2.88, 10.871], [-4.387, 2.881, 10.852], [-7.333, 2.88, 10.857], [-1.463, 5.759, 10.853], [-4.396, 5.761, 10.86], [-7.318, 5.762, 10.863], [-8.794, 1.439, 11.706], [-2.918, 1.441, 11.692], [-5.86, 1.439, 11.677], [-8.794, 4.32, 11.703], [-2.92, 4.318, 11.693], [-5.86, 4.318, 11.679], [-8.776, 7.2, 11.683], [-2.935, 7.199, 11.678], [-5.856, 7.199, 11.724], [-8.8, 8.638, 13.413], [-2.928, 8.639, 13.412], [-5.844, 8.659, 13.468], [-8.772, 2.884, 13.493], [-2.96, 2.882, 13.485], [-5.846, 2.882, 13.387], [-8.799, 5.767, 13.411], [-2.929, 5.766, 13.411], [-5.848, 5.742, 13.488], [-1.464, 1.388, 14.217], [-4.405, 1.444, 14.069], [-7.306, 1.436, 14.086], [-1.465, 4.378, 14.208], [-4.401, 4.315, 14.075], [-7.317, 4.316, 14.084], [-1.451, 7.199, 14.061], [-4.343, 7.204, 14.203], [-7.379, 7.208, 14.199], [-6.237, 9.498, 16.132], [-10.629, 9.474, 16.125], [-6.159, 5.075, 16.182], [-10.583, 5.008, 16.122], [-7.602, 7.264, 16.187], [-12.246, 7.25, 16.055], [-7.948, 11.631, 16.163], [-12.282, 11.589, 16.231], [-4.038, 9.457, 17.7], [-8.424, 9.386, 17.651], [-4.003, 5.088, 17.702], [-8.407, 5.154, 17.651], [-5.497, 7.282, 17.725], [-9.989, 7.252, 17.623], [-5.697, 11.577, 17.635], [-10.021, 11.557, 17.726], [-6.28, 7.272, 20.079], [-10.674, 7.272, 20.079], [-6.28, 11.592, 20.079], [-10.674, 11.592, 20.079], [-7.73, 9.432, 20.079], [-12.124, 9.432, 20.079], [-7.73, 5.112, 20.079], [-12.124, 5.112, 20.079], [-4.082, 7.272, 21.504], [-8.477, 7.272, 21.504], [-4.082, 11.592, 21.504], [-8.477, 11.592, 21.504], [-5.532, 9.432, 21.504], [-9.927, 9.432, 21.504], [-5.532, 5.112, 21.504], [-9.927, 5.112, 21.504], [-6.28, 9.432, 23.86], [-10.674, 9.432, 23.86], [-6.28, 5.112, 23.86], [-10.674, 5.112, 23.86], [-7.73, 7.272, 23.86], [-12.124, 7.272, 23.86], [-7.73, 11.592, 23.86], [-12.124, 11.592, 23.86], [-4.082, 9.432, 25.285], [-8.477, 9.432, 25.285], [-4.082, 5.112, 25.285], [-8.477, 5.112, 25.285], [-5.532, 7.272, 25.285], [-9.927, 7.272, 25.285], [-5.532, 11.592, 25.285], [-9.927, 11.592, 25.285]]}, "structure_relaxed_by_DFT": {"cell_angstrom": [[0.0, 8.64, 0.0], [-8.789, 0.0, 0.0], [0.0, 0.0, 30.785]], "elements": ["Ta", "Ta", "Ta", "Ta", "Ta", "Ta", "Ta", "Ta", "Ta", "N", "N", "N", "N", "N", "N", "N", "N", "N", "Ta", "Ta", "Ta", "Ta", "Ta", "Ta", "Ta", "Ta", "Ta", "N", "N", "N", "N", "N", "N", "N", "N", "N", "Ta", "Ta", "Ta", "Ta", "Ta", "Ta", "Ta", "Ta", "Ta", "N", "N", "N", "N", "N", "N", "N", "N", "N", "Ta", "Ta", "Ta", "Ta", "Ta", "Ta", "Ta", "Ta", "Ta", "N", "N", "N", "N", "N", "N", "N", "N", "N", "Ga", "Ga", "Ga", "Ga", "Ga", "Ga", "Ga", "Ga", "Ga", "Ga", "Ga", "Ga", "Ga", "Ga", "Ga", "Ga", "Ga", "Ga", "Ga", "Ga", "Ga", "Ga", "Ga", "Ga", "Ga", "Ga", "Ga", "Ga", "Ga", "Ga", "Ga", "Ga", "Ga", "Ga", "Ga", "Ga", "Ga", "Ga", "Ga", "Ga", "Ga", "Ga", "Ga", "Ga", "Ga", "Ga", "Ga", "Ga"], "positions_angstrom": [[-1.488, 7.183, 5.958], [-4.418, 7.183, 5.958], [-7.348, 7.183, 5.958], [-1.488, 1.423, 5.958], [-4.418, 1.423, 5.958], [-7.348, 1.423, 5.958], [-1.488, 4.303, 5.958], [-4.418, 4.303, 5.958], [-7.348, 4.303, 5.958], [-0.025, 8.622, 5.5], [-2.955, 8.622, 5.5], [-5.885, 8.622, 5.5], [-0.025, 2.862, 5.5], [-2.955, 2.862, 5.5], [-5.885, 2.862, 5.5], [-0.025, 5.742, 5.5], [-2.955, 5.742, 5.5], [-5.885, 5.742, 5.5], [-8.789, 8.639, 8.303], [-2.93, 8.639, 8.303], [-5.859, 8.639, 8.303], [-8.789, 2.879, 8.303], [-2.93, 2.879, 8.303], [-5.859, 2.879, 8.303], [-8.789, 5.759, 8.303], [-2.93, 5.759, 8.303], [-5.859, 5.759, 8.303], [-1.465, 1.44, 9.175], [-4.395, 1.44, 9.175], [-7.324, 1.44, 9.175], [-1.465, 4.32, 9.175], [-4.395, 4.32, 9.175], [-7.324, 4.32, 9.175], [-1.465, 7.2, 9.175], [-4.395, 7.2, 9.175], [-7.324, 7.2, 9.175], [-1.459, 0.001, 10.849], [-4.394, -0.0, 10.854], [-7.318, -0.001, 10.859], [-1.46, 2.88, 10.873], [-4.386, 2.88, 10.855], [-7.33, 2.879, 10.861], [-1.46, 5.759, 10.849], [-4.396, 5.759, 10.857], [-7.317, 5.759, 10.861], [-8.791, 1.439, 11.714], [-2.916, 1.439, 11.698], [-5.859, 1.443, 11.692], [-8.792, 4.321, 11.712], [-2.917, 4.322, 11.697], [-5.86, 4.314, 11.694], [-8.776, 7.199, 11.691], [-2.935, 7.2, 11.686], [-5.855, 7.199, 11.724], [-8.798, 8.63, 13.393], [-2.927, 8.638, 13.384], [-5.836, 8.65, 13.423], [-8.776, 2.879, 13.465], [-2.948, 2.879, 13.452], [-5.836, 2.878, 13.378], [-8.799, 5.768, 13.392], [-2.93, 5.763, 13.383], [-5.844, 5.742, 13.451], [-1.461, 1.386, 14.171], [-4.396, 1.44, 14.034], [-7.301, 1.423, 14.081], [-1.464, 4.378, 14.167], [-4.391, 4.312, 14.037], [-7.32, 4.317, 14.073], [-1.452, 7.198, 14.029], [-4.348, 7.202, 14.158], [-7.362, 7.206, 14.134], [-6.312, 9.561, 16.108], [-10.641, 9.503, 16.098], [-6.178, 5.077, 16.179], [-10.602, 4.972, 16.101], [-7.55, 7.278, 16.145], [-12.234, 7.253, 16.025], [-7.925, 11.683, 16.151], [-12.285, 11.578, 16.238], [-4.071, 9.433, 17.66], [-8.468, 9.37, 17.625], [-4.018, 5.11, 17.666], [-8.443, 5.198, 17.627], [-5.443, 7.29, 17.715], [-9.994, 7.261, 17.588], [-5.666, 11.594, 17.629], [-9.971, 11.555, 17.709], [-6.29, 7.27, 20.055], [-10.684, 7.27, 20.055], [-6.29, 11.59, 20.055], [-10.684, 11.59, 20.055], [-7.74, 9.43, 20.055], [-12.134, 9.43, 20.055], [-7.74, 5.11, 20.055], [-12.134, 5.11, 20.055], [-4.092, 7.27, 21.479], [-8.487, 7.27, 21.479], [-4.092, 11.59, 21.479], [-8.487, 11.59, 21.479], [-5.542, 9.43, 21.479], [-9.937, 9.43, 21.479], [-5.542, 5.11, 21.479], [-9.937, 5.11, 21.479], [-6.29, 9.43, 23.836], [-10.684, 9.43, 23.836], [-6.29, 5.11, 23.836], [-10.684, 5.11, 23.836], [-7.74, 7.27, 23.836], [-12.134, 7.27, 23.836], [-7.74, 11.59, 23.836], [-12.134, 11.59, 23.836], [-4.092, 9.43, 25.261], [-8.487, 9.43, 25.261], [-4.092, 5.11, 25.261], [-8.487, 5.11, 25.261], [-5.542, 7.27, 25.261], [-9.937, 7.27, 25.261], [-5.542, 11.59, 25.261], [-9.937, 11.59, 25.261]]}, "notes_on_the_results": {"warnings": ["Ga(010) is a costly face of α-Ga (1.32 J/m², against 0.75 for (100) by the same method), so it overstates how strongly gallium can hold."]}, "run_times": ["search of a film's placings with PET-MAD (120 atoms): 75 s on 16 vCPUs (AMD EPYC).", "r²SCAN+rVV10 relaxation of a slab, 5 runs (48 to 120 atoms): 24 to 541 s each on 16 vCPUs (AMD EPYC, Intel Xeon)."]}